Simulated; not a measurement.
{"step": "CH3C(CH)N* → CH3CN* + CH*", "face": "W(110)", "about": "Part of a network of reactions for the thermal atomic layer deposition of W on itself. The slab was cut from the crystal at rev-vdW-DF2's lattice (a = 3.172 Å), and is 6.7 Å thick, with its lowest 50% of atoms held. In rev-vdW-DF2's tests of this slab with Cl, CO and an adatom, a finer k-mesh than the energies' moved an energy of adsorption by up to 0.04 eV (2.1%), a wider cell (where the site was the same) by 0.010 eV (0.5%), and more held layers by 0.02 eV (0.8%), where the percentages are of those energies' mean size.", "method": "Plane-wave PAW DFT in our DFT code. rev-vdW-DF2 made the structures and vibrations, from starts that learned potentials proposed, and r²SCAN+rVV10, optB88-vdW and RPBE are single points on those structures. optB88-vdW is close kin to rev-vdW-DF2, so their agreement shows little, and RPBE has no dispersion, so it binds large fragments too weakly. A star marks what is adsorbed. Each fragment is alone in its cell on a clean face, where a film that grows is crowded and rough. Energies are electronic, with no zero-point energy unless they say so. The slab is W64, with its lowest 32 atoms held, in a cell of 1.14 nm² by 25 Å, with a dipole correction. Its k-mesh is 3×3 for structures and 3×3 for energies, which are extrapolated from a Gaussian smearing of 0.2 eV. Each energy had a search for lower electronic states. rev-vdW-DF2's also tested for a magnet, and the other methods have spin only where it found one. Wavenumbers are with the slab held still, so by the reduced mass the stretch of a bond to one of its atoms is too low, by up to about half where that atom is much the lighter. Reactants and products are each at their lowest found, and apart, from runs that aren't among those timed here. Atoms count as bonded within 1.22 times the sum of their covalent radii plus 0.1 Å, and hollows of different stacking aren't told apart.", "search": "The learned potential PET-MAD began 18 scans and 40 guesses with the bonds half made, and refined the lowest, which it also tried at 24 other places. Another learned potential climbed from 32 copies of the lowest tops. DFT tried 2 of the lowest paths, and a lower one may exist. Moves between sites and conformers are taken to be faster than the step. One calculator jumped between all these structures, which is the likely cause of any warning on its trajectory's energy.", "known_errors": ["Against 15 barriers of small molecules on Ru, Rh, Ir and NiAl, derived from measurements (three are those of functionals that match molecular beams, one of them RPBE), the mean absolute error was 0.41 eV (46% of the mean size) in rev-vdW-DF2, 0.50 (55%) in r²SCAN+rVV10, 0.35 (39%) in optB88-vdW and 0.16 (18%) in RPBE. On average rev-vdW-DF2 put the 7 from the gas 0.56 eV (77%) too low, the 5 splittings on the surface 0.29 eV (31%) too low and the 3 recombinations 0.28 eV (22%) too high. In rev-vdW-DF2, 29 differences between them of over 0.2 eV (0.87 on average) were 58% off, and 86% had the right sign. So rev-vdW-DF2 missed our pass mark (0.2 eV and 25%, with differences under 50% off and 85% right in sign). RPBE met it. Trends between faces are barely tested. No measured case had a halogen, a precursor or a large ligand, or was on Mo or a silicide.", "A random 162 steps were searched again on PET-MAD alone, about three times as hard and from another seed. In rev-vdW-DF2 its top was over 0.1 eV lower (about 14% of a typical barrier) in 24, and that much higher in 11. Only 10 of the lower ones were converged saddles that lead to the products, and those were at most 0.5 eV lower.", "As a test of the program alone, VASP made r²SCAN+rVV10 single points on the same structures for 1099 steps of smaller fragments without spin. Its barriers differed from our DFT code's by a mean 0.004 eV (0.6% of their mean size), and by at most 0.03."], "outcome": "The top is a saddle that was converged on DFT's forces, with a negative curvature along its mode. DFT relaxations from its two sides gave the structures before and after it. Those could stop at 0.05 eV/Å, so either may be a shelf and no true minimum.", "top_above_the_reactants_eV": {"rev-vdW-DF2": 0.64, "r²SCAN+rVV10": 0.55, "optB88-vdW": 0.73, "RPBE": 0.71, "range": "0.18 eV, 27% of their mean size (0.18 eV without RPBE)"}, "reaction_energy_eV": {"rev-vdW-DF2": -0.93, "r²SCAN+rVV10": -1.23, "optB88-vdW": -0.84, "RPBE": -0.96, "range": "0.39 eV, 39% of their mean size (0.39 eV without RPBE)", "signs": "agree"}, "rates": {"about": "By transition-state theory, at kT/h over the highest in free energy of the top and the two sides, with no tunnelling, diffusion or count of equivalent paths. Where two fragments meet, a constant is per site, and is to be multiplied by both coverages. The adsorbate's atoms vibrate harmonically on a rigid slab, with imaginary modes and those under 50 cm⁻¹ raised to that, which understates the entropy of what is loosely bound.", "°C": [200, 300, 400], "forward": {"rev-vdW-DF2_zero_point_change_to_the_top_eV": -0.1, "rev-vdW-DF2_prefactor_over_the_top_at_300_°C_per_s": "8.1e+12", "log10_rate_constant_per_s": {"rev-vdW-DF2": [7.1, 8.2, 8.9], "r²SCAN+rVV10": [8.1, 9.0, 9.6], "optB88-vdW": [6.1, 7.3, 8.2], "RPBE": [6.3, 7.6, 8.4], "range": [2.0, 1.7, 1.4], "range_without_RPBE": [2.0, 1.7, 1.4]}}, "backward": {"rev-vdW-DF2_zero_point_change_to_the_top_eV": 0.0, "rev-vdW-DF2_prefactor_over_the_top_at_300_°C_per_s": "3.8e+12", "log10_rate_constant_per_s": {"rev-vdW-DF2": [-4.2, -1.2, 0.8], "r²SCAN+rVV10": [-6.3, -3.0, -0.7], "optB88-vdW": [-4.2, -1.2, 0.8], "RPBE": [-5.2, -2.1, 0.1], "range": [2.1, 1.8, 1.5], "range_without_RPBE": [2.1, 1.8, 1.5]}}}, "in_rev-vdW-DF2": {"apart": {"CH3C(CH)N*": "C to 2 W; C to 1 W; N to 3 W", "CH3CN*": "C to 3 W; N to 3 W", "CH*": "C to 4 W"}, "along_the_path": {"before": {"eV_against_the_top_on_the_structures_mesh": -0.27, "parting_C1–C3_Å": 1.51, "bonded": "C to 3 W (×2); N to 3 W"}, "top": {"eV_against_the_top_on_the_structures_mesh": 0.0, "parting_C1–C3_Å": 1.91, "bonded": "C to 3 W (×2); N to 3 W"}, "after": {"eV_against_the_top_on_the_structures_mesh": -1.01, "parting_C1–C3_Å": 2.98, "bonded": "C to 3 W (×2); N to 3 W"}}, "at_the_top": {"bonds_to_the_slab_Å": {"C1–W(s)": [2.14, 2.19, 2.27], "C3–W(s)": [2.33, 2.34, 2.5], "N8–W(s)": [2.06, 2.15, 2.16]}, "own_bonds_Å": {"C1–H2": 1.1, "C1–C3": 1.91, "C3–C4": 1.51, "C4–H5": 1.1, "C4–H6": 1.1, "C4–H7": 1.1, "C3–N8": 1.41}, "bader_charge_e": -1.95, "bader_charges_e": {"C1": -0.89, "H2": 0.07, "C3": 0.04, "C4": 0.05, "H5": 0.03, "H6": 0.02, "H7": 0.02, "N8": -1.3}, "work_function_eV": {"clean": 5.02, "with_it": 4.54}, "d_band_centre_of_the_bonded_atoms_when_clean_eV": 0.0, "largest_move_of_a_slab_atom_Å": 0.11, "wavenumbers_cm-1": "394i 138 173 224 292 300 351 399 409 558 571 695 874 892 999 1039 1161 1345 1419 1420 2927 2994 3025 3032", "structure_Å": "C1 0.00 0.00 1.40; H2 -0.04 0.30 2.46; C3 -0.01 -1.89 1.71; C4 -0.41 -2.03 3.16; H5 -0.55 -3.10 3.37; H6 0.38 -1.65 3.83; H7 -1.36 -1.51 3.36; N8 1.14 -2.58 1.31; W(s) -1.36 -0.96 0.05; W(s) 1.58 -0.90 0.04; W(s) 0.58 1.62 0.05; W(s) -0.36 -3.49 0.05; W(s) 2.45 -3.56 0.06"}}, "run_times": ["a search for a fragment's poses with the learned potential PET-MAD (72 atoms): 274 s on 16 vCPUs (AMD EPYC).", "a search for a step's saddles with the learned potential PET-MAD (72 atoms): 252 s on 16 vCPUs (Intel Xeon).", "rev-vdW-DF2 search for a saddle and its ends in our DFT code, with the learned potential PET-MAD choosing the steps (72 atoms): 843 s on 16 vCPUs (AMD EPYC).", "rev-vdW-DF2 relaxation of a slab in our DFT code (64 atoms): 78 s on 16 vCPUs (Intel Xeon).", "rev-vdW-DF2 single point on a slab in our DFT code, with a search for lower electronic states, 3 runs (64 to 72 atoms): 122 to 322 s each on 16 vCPUs (AMD EPYC, Intel Xeon).", "r²SCAN+rVV10 single point on a slab in our DFT code, with a search for lower electronic states, 2 runs (64 to 72 atoms): 127 to 151 s each on 16 vCPUs (AMD EPYC).", "optB88-vdW single point on a slab in our DFT code, with a search for lower electronic states, 2 runs (64 to 72 atoms): 45 to 64 s each on 16 vCPUs (AMD EPYC).", "RPBE single point on a slab in our DFT code, with a search for lower electronic states, 2 runs (64 to 72 atoms): 29 to 116 s each on 16 vCPUs (AMD EPYC, Intel Xeon).", "searches for saddles and their ends with a learned potential, and not DFT (72 atoms): 18 s on one shared H100.", "rev-vdW-DF2 force constants of an adsorbate by finite differences in our DFT code, 2 runs (72 atoms): 1,881 to 4,104 s each on 16 vCPUs (Intel Xeon)."]}